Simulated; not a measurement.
{"formula": "Cs2NaSbCl6", "space_group": "Fm-3m", "property": "refractive index and optical absorption", "method": {"name": "r²SCAN+rVV10 by independent particles, moved to HSE06's gap, without excitons, local fields, phonons or spin–orbit coupling", "program": "dft", "known_error": "In our tests on 54 crystals with direct gaps over 1.2 eV, it missed the refractive index measured below the gap by 3% on average, while Abbe numbers were about a quarter too high, and absorption near the edge was often only half the measured."}, "notes": ["The onsets share the error of HSE06's gap. In our tests on 31 oxides and halides of Zn, Cd, Ga, In, Ge, Sn or Sb, HSE06's gap was nearly always narrower than the measured one, by 0.55 eV on average.", "The remaining notes are on the crystal's structure and ground state.", "The gap of a halide in r²SCAN+rVV10 is typically 25 to 35% too narrow, by our tests."], "caution": "Some of these results are doubtful; see the notes after them.", "values": {"refractive_index_at_long_wavelengths": 1.85, "electronic_permittivity": 3.42, "refractive_index_at_589_nm": 1.91, "abbe_number": 19, "onset_of_direct_absorption_at_1_per_μm_eV": 4.08, "onset_above_band_gap_eV": 0.19, "onset_of_direct_absorption_at_10_per_μm_eV": 4.17, "direct_absorption_at_589_nm_per_μm": 0, "efficiency_of_an_ideal_solar_cell_0.5_μm_thick_by_direct_absorption_percent": 0.0}, "structure": {"cell": {"a": 10.676}, "sites": [["Cs", "8c", 0.25, 0.25, 0.25], ["Na", "4a", 0, 0, 0], ["Sb", "4b", 0.5, 0.5, 0.5], ["Cl", "24e", 0.2529, 0, 0]], "relaxed_in": "r²SCAN+rVV10", "starting_structure": "a calculated one from the Materials Project"}, "ground_state": {"method": "r²SCAN+rVV10", "program": "dft", "energy_above_hull_meV_per_atom": 0, "magnetic_order": "none"}, "notes_on_the_results": {"notes": ["Every transition is moved up by 0.54 eV, which makes the least direct gap 4.08 eV, as in HSE06. The band gap in HSE06 is 3.88 eV, and without phonons nothing is absorbed between the two.", "The transition across r²SCAN+rVV10's least direct gap, at L, is allowed: its Kane energy 2|p|²/m is 1.85 eV, as a mean over polarisations.", "Up to 11 eV, the mean ε₂, smoothed by 0.1 eV, has 5 peaks, of which the lowest in energy and the most prominent are 2.8 at 4.4 eV, 5.0 at 4.9 eV, 4.8 at 6.8 eV and 3.9 at 9.1 eV.", "Spin–orbit coupling, which is left out, narrows the least direct gap by 0.09 eV, and may move the onsets by as much."]}, "run_times": {"this_property": ["HSE06 single point with band energies (10 atoms, 16 k-points, bands at 2 k-points): 5 s on 16 vCPUs (AMD EPYC 9R45).", "r²SCAN+rVV10 single point with independent-particle optics (10 atoms, 4×4×4 k-mesh, 96 bands, k·p interpolation between the k-points): 27 s on 4 vCPUs (Intel Xeon).", "r²SCAN+rVV10 single point with independent-particle optics (10 atoms, 4×4×4 k-mesh, 1 k-point for the optics, 26 empty bands): 22 s on 4 vCPUs (Intel Xeon).", "Together these used 4.6 vCPU-minutes."]}}